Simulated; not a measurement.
{"formula": "Hf2MoAl3", "space_group": "R-3m", "property": "Bader charges", "method": {"name": "r²SCAN, with Bader's analysis of the density", "program": "our DFT code", "known_error": "In our tests on over 100 crystals, our DFT code's and VASP's mean charges of an element differed by 0.01 e in the median, and by about 0.3 e at most, in perchlorates, where our DFT code's match a calculation with all the electrons."}, "notes": ["A Bader charge is not an oxidation state: in a salt it's usually smaller, and in an alloy it also counts how the atoms share the space.", "Our own script averages the atoms' charges, and gives any maximum of the density on a bond between two like atoms of a non-metal or metalloid to those atoms.", "Electrons between the atoms, as in an electride, count as an atom's unless the density has a maximum there.", "The values leave out spin–orbit coupling."], "structure": {"cell": {"a": 5.264, "c": 13.078}, "sites": [["Hf", "6c", 0, 0, 0.3715], ["Mo", "3a", 0, 0, 0], ["Al", "9d", 0.5, 0, 0.5]], "relaxed_in": "r²SCAN", "starting_structure": "a calculated one from the Alexandria database"}, "values": {"mean_charges_e": {"Hf": 1.17, "Mo": -2.68, "Al": 0.11}, "mean_basin_volumes_Å3": {"Hf": 16.5, "Mo": 28.1, "Al": 14.5}}, "ground_state": {"method": "r²SCAN", "program": "our DFT code", "energy_above_hull_meV_per_atom": 0, "magnetic_order": "none"}, "run_times": {"this_property": ["Our DFT code, r²SCAN single point with Bader charges (6 atoms, 1,024 k-points): 73 s on 4 vCPUs (AMD EPYC)."]}}